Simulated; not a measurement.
{"formula": "Fe3AuAl4", "space_group": "P4/mmm", "property": "electric field gradients and quadrupole couplings", "method": {"name": "r²SCAN", "program": "dft", "known_error": "These runs use the DFT code's usual PAW data, as the ground state did."}, "notes": ["The gradients are for atoms at rest. Vzz is the tensor's principal value of largest size. A coupling is the size of eQVzz/h, for the isotope's tabulated quadrupole moment Q (Stone, IAEA, INDC(NDS)-0833, 2021). A site's number counts its element's sites in the structure's order.", "Spin–orbit coupling is left out, which can move the gradients at and beside Au. In our tests it moved some heavy elements' by next to nothing, and Bi's in Bi₂Se₃ by over half.", "The gradients are those of the magnetic state, whose order, uneven filling of the orbitals or slight distortion can give a site a gradient or an asymmetry that the structure's symmetry forbids. Where it makes a site's atoms differ, the largest is given. An NQR line leaves out the hyperfine field of that order, which would split it.", "The remaining notes are on the crystal's structure and ground state.", "r²SCAN puts the magnetic metals Cr, Fe and Co too low in energy beside many of their compounds, so one that has been made can seem unstable, most of all where that element is among its competing phases.", "r²SCAN can give a metal moments that are too large, or that the real one lacks, and can choose the wrong order."], "caution": "Some of these results are doubtful; see the notes after them.", "values": {"sites": {"Fe1": {"Vzz_1e21_V_per_m2": 2.39, "asymmetry": 0.0}, "Fe2": {"Vzz_1e21_V_per_m2": -8.03, "asymmetry": 0.0}, "Fe3": {"Vzz_1e21_V_per_m2": 7.92, "asymmetry": 0.0}, "Au": {"Vzz_1e21_V_per_m2": 9.35, "asymmetry": 0.0, "Vzz_axis": "along c", "isotope": "197Au", "quadrupole_coupling_size_MHz": 124, "highest_NQR_line_MHz": 61.9}, "Al": {"Vzz_1e21_V_per_m2": -0.68, "asymmetry": 0.19, "isotope": "27Al", "quadrupole_coupling_size_MHz": 2.4, "highest_NQR_line_MHz": 0.715}}}, "structure": {"cell": {"a": 4.108, "c": 6.222}, "sites": [["Fe", "1a", 0, 0, 0], ["Fe", "1b", 0, 0, 0.5], ["Fe", "1c", 0.5, 0.5, 0], ["Au", "1d", 0.5, 0.5, 0.5], ["Al", "4i", 0, 0.5, 0.2206]], "relaxed_in": "r²SCAN", "starting_structure": "a calculated one from the Alexandria database"}, "ground_state": {"method": "r²SCAN", "program": "dft", "energy_above_hull_meV_per_atom": 85, "magnetic_order": "ferrimagnetic"}, "notes_on_the_results": {"notes": ["By Löwdin's projections in the DFT code, Au's d orbitals hold 9.54 electrons, and dxy + dx²−y² − (dxz + dyz)/2 − dz² is +0.01, with z along the axis of Vzz. These counts move charge from anions to cations, so they compare only between sites with like neighbours, and to about 0.03 electron. A positive imbalance makes Vzz more positive, but uneven p orbitals, which aren't counted, often outweigh it.", "The gradient at Au is less sure than the known error says. Those of linear gold(I) were 11 to 38% too small, and those of square-planar gold(III) up to 1.9 mm/s off, most of all where the measured one is near zero.", "At Fe1, Fe2, Fe3 and Al, a coarser mesh of k-points may change the gradient by up to a quarter, or by 0.04 × 10²¹ V/m² where it is small.", "The remaining notes are on the crystal's structure and ground state.", "Against the structure on which the magnetic orders were first compared, the lowest one's relaxation strains the crystal by up to 1.8%."]}, "run_times": {"this_property": ["r²SCAN single point with electric field gradients (8 atoms, 3,528 k-points, spin-polarised): 2.6 min on 4 vCPUs (Intel Xeon).", "r²SCAN single point with electric field gradients on a coarser k-mesh as a check (8 atoms, 1,694 k-points, spin-polarised): 2.6 min on 4 vCPUs (Intel Xeon).", "r²SCAN single point (8 atoms, 810 k-points, spin-polarised): 54 s on 4 vCPUs (AMD EPYC).", "Together these used 24 vCPU-minutes."]}}